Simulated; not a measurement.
{"formula": "Na2CdSnS4", "space_group": "I-4", "property": "Bader charges", "method": {"name": "r²SCAN+rVV10, with Bader's analysis of the density", "program": "our DFT code", "known_error": "In our tests on over 100 crystals, our DFT code's and VASP's mean charges of an element differed by 0.01 e in the median, and by about 0.3 e at most, in perchlorates, where our DFT code's match a calculation with all the electrons."}, "notes": ["A Bader charge is not an oxidation state: in a salt it's usually smaller, and in an alloy it also counts how the atoms share the space.", "Our own script averages the atoms' charges, and gives any maximum of the density on a bond between two like atoms of a non-metal or metalloid to those atoms.", "The values leave out spin–orbit coupling.", "The remaining notes are on the crystal's structure and ground state.", "The gap in r²SCAN+rVV10 is typically 20 to 30% too narrow, by our tests."], "structure": {"cell": {"a": 6.538, "c": 9.685}, "sites": [["Na", "2a", 0, 0, 0], ["Na", "2c", 0, 0.5, 0.25], ["Cd", "2b", 0, 0, 0.5], ["Sn", "2d", 0, 0.5, 0.75], ["S", "8g", 0.2122, 0.2657, 0.6243]], "relaxed_in": "r²SCAN+rVV10", "starting_structure": "a calculated one from the Materials Project"}, "values": {"mean_charges_e": {"Na": 0.86, "Cd": 0.93, "Sn": 1.62, "S": -1.07}, "mean_basin_volumes_Å3": {"Na": 10.5, "Cd": 20.5, "Sn": 18.4, "S": 36.8}}, "ground_state": {"method": "r²SCAN+rVV10", "program": "our DFT code", "energy_above_hull_meV_per_atom": 49, "magnetic_order": "none"}, "notes_on_the_results": {"notes": ["The remaining notes are on the crystal's structure and ground state.", "The crystal's relaxation began in space group C2 with 8 atoms in the primitive cell, and ended within 0.03 Å of the higher symmetry of space group I-4."]}, "run_times": {"this_property": ["Our DFT code, r²SCAN+rVV10 single point with Bader charges (8 atoms, 192 k-points): 31 s on 4 vCPUs (AMD EPYC)."]}}